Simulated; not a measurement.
{"formula": "MgAg5", "space_group": "Amm2", "property": "orbital make-up of the electronic states", "method": {"name": "r²SCAN, with Löwdin's projections of the states", "program": "our DFT code", "known_error": "In our tests on 61 crystals, our DFT code and VASP agreed within 0.05 eV on a centre and 1 point on a share nine times in ten, but another choice of orbitals often changes a share by 10 to 60% of itself, and typically moves a centre by 0.1 eV, or by 0.3 for an early metal's d and 0.7 for a metal's p."}, "notes": ["Our DFT code projects the states on free atoms' orbitals, made orthogonal by Löwdin's method, and our own script averages over energy, so counts and shares are approximate.", "A shell's centre is the mean energy of the middle 80% of its filled states, over all its element's atoms, and its marks are the means around their 10% and 90% points. Its count includes its share of the bonds, so a formally empty shell has one too.", "Energies are from the Fermi level, and states are counted down to −12 eV. A shell may have gaps between its marks, so its centre is a mean and needn't be a level. Weight in a distant band can pull a mark far out, and the centre too.", "Densities of states are of both spins, and are converged to about 5%, except beside narrow peaks and in dips. Those at the Fermi level are averaged over about 0.1 eV, so beside a steep edge they take in its tail."], "caution": "Some of these results are doubtful; see the notes after them.", "values": {"filled_shells": {"Ag 4d": {"electrons_per_atom": 9.9, "centre_eV": -4.89, "lower_mark_eV": -6.2, "upper_mark_eV": -3.6}}, "states_at_the_fermi_level_per_eV_per_atom": 0.28, "mean_states_per_eV_per_atom_in_ranges_from_the_fermi_level": {"−1.5 to 0 eV": 0.27, "−0.3 to 0 eV": 0.28, "0 to 0.3 eV": 0.26, "0 to 1.5 eV": 0.27}, "shares_at_the_fermi_level_percent": {"Ag 4d": 10, "the rest": 90}, "states_at_the_fermi_level_per_eV_per_atom_of_its_element": {"Ag 4d": 0.035}}, "structure": {"cell": {"a": 4.712, "b": 2.985, "c": 14.919}, "sites": [["Mg", "2a", 0, 0, 0], ["Ag", "2a", 0, 0, 0.3336], ["Ag", "2a", 0, 0, 0.6661], ["Ag", "2b", 0.5, 0, 0.2181], ["Ag", "2b", 0.5, 0, 0.5522], ["Ag", "2b", 0.5, 0, 0.8852]], "relaxed_in": "r²SCAN", "starting_structure": "a calculated one from the Alexandria database"}, "ground_state": {"method": "r²SCAN", "program": "our DFT code", "energy_above_hull_meV_per_atom": 28, "magnetic_order": "none"}, "notes_on_the_results": {"notes": ["Within 1.5 eV of the Fermi level the density of states, per eV and atom and averaged over about 0.1 eV, is highest (0.29) at −0.55 eV. Within 1.5 eV of the Fermi level it is lowest (0.24) at the lower end of that range.", "The rest of the states lies in shells that aren't named, such as most elements' outer s, or in no orbital, as between the atoms. At the Fermi level it is so large that the named shells are a poor description. Most metals' empty p shells aren't projected on, so their neighbours' counts and shares take in part of that weight.", "The remaining notes are on the crystal's structure and ground state.", "Another structure of this formula, one from the Materials Project in space group P-62m, lies 21 meV per atom below the crystal."]}, "run_times": {"this_property": ["Our DFT code, r²SCAN single point with density of states (6 atoms, 1,152 k-points, 6,776-point k-mesh for the density of states): 82 s on 16 vCPUs (Intel Xeon)."]}}